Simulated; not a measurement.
{"reaction": "PMe3 + HF → PMe2F + CH4", "what": "Exchange of Me in trimethylphosphine with HF, in the gas", "ligands": {"Me": "methyl"}, "about": "Each species is calculated as one uncharged molecule in vacuum, in its lowest form found, whatever its form in a real solid, liquid or vapour. Molecules are chosen to fill series, and some have never been made.", "series": ["Exchange of Me in MMe3 with HF, in the gas", "Exchange of X in PX3 with HF, in the gas", "Exchange of Me in PMe3 with a co-reactant, in the gas"], "method": {"program": "The DFT code, in Gaussian basis sets, with all electrons and scalar relativity (X2C).", "structures": "Shapes, conformers and spins were searched with the learned potential OrbMol-v2. The lowest few of each spin were then relaxed in PBE0-D3(BJ), which also gave the harmonic vibrations. That used x2c-TZVPPall on C and H, and the energies' basis on other atoms.", "energies": "Single points on those structures, each with a search for lower electronic states, in x2c-TZVPPall (quadruple zeta from K on) with added diffuse functions, and with no counterpoise correction. Open shells are unrestricted, and so is a singlet where that lowers it. Each species has the spin that is lowest in ωB97M-V, which is the main method. ωB97M(2) is a double hybrid.", "CCSD(T)": "On restricted Hartree–Fock orbitals, in x2c-TZVPPall, plus MP2's change on going to x2c-QZVPPall with added diffuse functions. Hf to Hg instead have cc-pwCVTZ-PP and cc-pwCVQZ-PP, with core potentials. The valence is correlated, with any shells just under it, and the rest is frozen. It isn't extrapolated to a complete basis.", "thermal_terms": "An ideal gas at 1 bar, of rigid rotors with PBE0-D3(BJ)'s unscaled harmonic vibrations. The entropy of modes under about 100 cm⁻¹ is damped by Grimme's formula. Only one conformer counts, so entropies and free energies of floppy molecules are rough. All the methods share these terms, and the spin–orbit shift.", "charges_and_bond_orders": "Intrinsic charges and spin populations come from the DFT code's own form of intrinsic atomic orbitals, and bond orders are Wiberg–Mayer indices in similar orbitals.", "spin_orbit_coupling": "Only degenerate radicals' first-order lowering is counted, from their PBE0 orbitals, or for a free atom from the DFT code's built-in PBE atom."}, "check_against_measurements": "On 30 measured exchange enthalpies (nearly all the mean, per ligand, of replacing all of a centre's halides, methyls or hydrides with HF or water), ωB97M-V is off by a mean of 5 kJ/mol (11%), and passes the marks that were set beforehand. Its changes between like molecules are 19% off, and 58 of the 58 clear ones have the right sign. The other methods' mean errors are PBE0-D3(BJ) 15% on 32, r²SCAN-D4 10% on 32, ωB97M(2) 9.7%, CCSD(T) 7.6%. Cases that the two ωB97M functionals were probably fitted to don't count for those.", "check_of_the_search": "Of 139 random reactions that were searched again, with 2.5 times the effort and other random starts, 0 of 263 species and 2 of 32 saddles came out over 4 kJ/mol lower. The largest fall in a barrier was 41 kJ/mol (13%). The reaction enthalpies moved by a mean of 0.1 kJ/mol (0.04%). That leaves out 1 whose repeat hadn't ended.", "products_less_reactants": {"enthalpy_at_298_K_kJ_per_mol": {"ωB97M-V": -68.7, "PBE0-D3(BJ)": -57.3, "r²SCAN-D4": -69.3, "ωB97M(2)": -65.0, "CCSD(T)": -60.0}, "agreement": "The 5 values agree on its sign. They span 12 kJ/mol, or 17% of ωB97M-V's.", "its_parts_kJ_per_mol": {"ωB97M-V electronic energy": -68.5, "spin–orbit shift": 0.0, "PBE0-D3(BJ) zero-point energy": 0.5, "heating to 298 K": -0.7}, "PBE0-D3(BJ)_entropy_at_298_K_J_per_mol_K": 10, "ωB97M-V_Gibbs_energy_at_1_bar_kJ_per_mol": {"298 K": -72, "500 K": -73, "700 K": -74}, "D3(BJ)_dispersion's_part_of_PBE0's_value_kJ_per_mol": 5.3}, "barrier": {"path": "One step, in the reactant's spin, in which one molecule of the co-reactant binds to the centre, and passes a hydrogen to the leaving ligand's donor atom. No other mechanism was searched, and one may be faster. Any complex of the two reactants isn't calculated here. Where a Lewis acid meets a base such as NH3 or H2O, the barrier from their complex can be higher by 100 kJ/mol or more.", "search": "It's the lowest found in 16 tries with the learned potential OrbMol-v2, refined in PBE0-D3(BJ). Only the potential's own saddle, which lies close by, was followed downhill to both sides.", "check_against_measurements": "This kind of step is unchecked, as the check had no such case. A check on 9 measured activation energies (of β-hydride elimination from alkyls of B, Al and Ga, and of the decay of SiH4, Si2H6 and GeH4) missed its marks, as only 5 gave a saddle in PBE0. With ωB97M-V added for such saddles, 9 of the same cases give one, and ωB97M-V is off by a mean of 10 kJ/mol (6.3%), and most on Si2H6, whose saddle lies under its products. Its changes between like molecules are 83% off, and too few are clear for a verdict.", "from_the_separate_reactants_to_the_saddle_without_tunnelling": {"enthalpy_at_298_K_kJ_per_mol": {"ωB97M-V": 239.6, "PBE0-D3(BJ)": 238.1, "r²SCAN-D4": 222.7, "ωB97M(2)": 248.6, "CCSD(T)": 258.1}, "agreement": "The 5 values agree on its sign. They span 35 kJ/mol, or 15% of ωB97M-V's.", "its_parts_kJ_per_mol": {"ωB97M-V electronic energy": 247.9, "spin–orbit shift": 0.0, "PBE0-D3(BJ) zero-point energy": -3.4, "heating to 298 K": -4.9}, "PBE0-D3(BJ)_entropy_at_298_K_J_per_mol_K": -128, "ωB97M-V_Gibbs_energy_at_1_bar_kJ_per_mol": {"298 K": 278, "500 K": 305, "700 K": 331}, "D3(BJ)_dispersion's_part_of_PBE0's_value_kJ_per_mol": -5.0}, "saddle_in_PBE0-D3(BJ)": {"imaginary_wavenumber_cm⁻¹": 749, "breaking": [{"bond": "F–H", "length_Å": 1.358, "order": 0.19}, {"bond": "P–C", "length_Å": 2.354, "order": 0.34}], "forming": [{"bond": "C–H", "length_Å": 1.227, "order": 0.55}, {"bond": "P–F", "length_Å": 2.099, "order": 0.25}], "moving_hydrogen's_intrinsic_charge_e": 0.3, "centre's_intrinsic_charge_e": 0.84, "atoms_Å": "P 0.000 0.000 0.000; C 0.677 0.159 1.686; H -0.127 0.286 2.414; H 1.218 -0.758 1.931; H 1.330 1.025 1.735; C -0.633 -1.729 0.256; H -1.138 -1.923 1.204; H 0.288 -2.325 0.230; H -1.259 -2.059 -0.573; C -2.303 0.474 0.112; H -2.549 -0.086 1.007; H -2.475 -0.098 -0.794; H -2.923 1.377 0.063; F -0.273 2.068 0.228; H -1.338 1.228 0.183"}}, "rates": {"method": "Transition-state theory for this one path, with no tunnelling or recrossing, for a free precursor molecule in 100 Pa of the co-reactant. It's capped where the step or its reverse would outrun the collisions of hard spheres 5 Å across. Where the two bind by over about 90 kJ/mol, most of the precursor can be held as their complex, and reacts more slowly than this. It's the forward rate alone, in the high-pressure limit, so a small molecule at a reactor's pressure can be far slower, and a surface far faster. The rates aren't checked against measurements, and an error of 10 kJ/mol changes one 8-fold at 300 °C. The methods share their entropies, whose error can be tenfold too, and isn't in the spread.", "200 °C": {"log10_of_the_rate_per_s": {"ωB97M-V": -23.2, "PBE0-D3(BJ)": -23.1, "r²SCAN-D4": -21.4, "ωB97M(2)": -24.2, "CCSD(T)": -25.3}, "spread_across_methods_in_powers_of_ten": 3.9, "in_ωB97M-V": {"set_by": "the saddle", "ΔH_kJ_per_mol": 239, "log10_of_the_prefactor_of_exp(−ΔH/RT)_per_s": 3.2}}, "300 °C": {"log10_of_the_rate_per_s": {"ωB97M-V": -18.6, "PBE0-D3(BJ)": -18.4, "r²SCAN-D4": -17.0, "ωB97M(2)": -19.4, "CCSD(T)": -20.3}, "spread_across_methods_in_powers_of_ten": 3.2, "in_ωB97M-V": {"set_by": "the saddle", "ΔH_kJ_per_mol": 239, "log10_of_the_prefactor_of_exp(−ΔH/RT)_per_s": 3.2}}, "400 °C": {"log10_of_the_rate_per_s": {"ωB97M-V": -15.3, "PBE0-D3(BJ)": -15.2, "r²SCAN-D4": -14.0, "ωB97M(2)": -16.0, "CCSD(T)": -16.7}, "spread_across_methods_in_powers_of_ten": 2.8, "in_ωB97M-V": {"set_by": "the saddle", "ΔH_kJ_per_mol": 240, "log10_of_the_prefactor_of_exp(−ΔH/RT)_per_s": 3.3}}}, "species": [{"species": "PMe3", "name": "trimethylphosphine", "formula": "C3H9P", "spin": "singlet", "starts_relaxed": {"by the learned potential": 16, "by DFT, until clearly higher": 1}, "in_PBE0-D3(BJ)": {"bonds_to_the_centre": [{"ligand": "Me", "count": 3, "distances_Å": {"P–C": 1.839}, "bond_order": 0.98, "relaxed_force_constant_N_per_m": 291, "ligand's_intrinsic_charge_e": -0.19}], "angles_degrees": {"C–P–C": [99]}, "centre's_charge_e": {"intrinsic": 0.57, "Bader": 1.55}, "dipole_moment_D": 1.29, "highest_filled_level_eV": -6.33, "orbital_gap_eV": 6.17, "zero_point_energy_kJ_per_mol": 295.4, "entropy_at_298_K_J_per_mol_K": 315, "strongest_harmonic_infrared_bands_[cm⁻¹,km/mol]": [[723, 26], [954, 42], [967, 25], [3033, 59], [3121, 37]], "atoms_Å": "P 0.000 0.000 0.000; C 0.616 0.186 1.723; H -0.046 -0.291 2.451; H 1.610 -0.257 1.805; H 0.703 1.247 1.966; C -0.290 -1.816 -0.016; H -0.885 -2.146 0.840; H 0.669 -2.338 -0.003; H -0.807 -2.094 -0.936; C -1.731 0.574 0.240; H -2.220 0.068 1.077; H -2.305 0.390 -0.669; H -1.736 1.649 0.425"}}, {"species": "HF", "name": "hydrogen fluoride", "formula": "HF", "smiles": "F", "spin": "singlet"}, {"species": "PMe2F", "name": "fluorodimethylphosphine", "formula": "C2H6FP", "spin": "singlet", "starts_relaxed": {"by the learned potential": 16, "by DFT, until clearly higher": 1}, "in_PBE0-D3(BJ)": {"bonds_to_the_centre": [{"ligand": "Me", "count": 2, "distances_Å": {"P–C": 1.826}, "bond_order": 0.97, "relaxed_force_constant_N_per_m": 296, "ligand's_intrinsic_charge_e": -0.19}, {"ligand": "F", "count": 1, "distances_Å": {"P–F": 1.62}, "bond_order": 0.68, "relaxed_force_constant_N_per_m": 428, "ligand's_intrinsic_charge_e": -0.53}], "angles_degrees": {"C–P–C": [99], "C–P–F": [99]}, "centre's_charge_e": {"intrinsic": 0.91, "Bader": 1.86}, "dipole_moment_D": 2.14, "highest_filled_level_eV": -6.87, "orbital_gap_eV": 6.69, "zero_point_energy_kJ_per_mol": 203.3, "entropy_at_298_K_J_per_mol_K": 313, "strongest_harmonic_infrared_bands_[cm⁻¹,km/mol]": [[775, 102], [853, 25], [892, 34], [962, 30], [1312, 19]], "atoms_Å": "P 0.000 0.000 0.000; C 0.494 0.894 -1.514; H 0.177 1.935 -1.417; H 1.574 0.859 -1.673; H -0.016 0.466 -2.377; C 1.192 0.742 1.168; H 2.211 0.721 0.778; H 1.153 0.212 2.120; H 0.896 1.779 1.347; F 0.774 -1.395 -0.280"}}, {"species": "CH4", "name": "methane", "formula": "CH4", "smiles": "C", "spin": "singlet"}], "run_times": ["search over shapes, conformers and spins, with the learned potential OrbMol-v2, 4 runs (2 to 13 atoms): 10 to 27 s each on 4 vCPUs (AMD EPYC).", "PBE0-D3(BJ) relaxations and vibrations, in the DFT code, 4 runs (2 to 13 atoms): 4 to 66 s each on 4 vCPUs (AMD EPYC).", "single points in four functionals, with PBE0's charges and bond orders, in the DFT code, 5 runs (2 to 15 atoms): 9 to 101 s each on 4 vCPUs (AMD EPYC).", "CCSD(T) in a triple-zeta basis, and MP2 in a quadruple-zeta one, in the DFT code, 2 runs (13 to 15 atoms): 27 to 57 s each on 16 vCPUs (AMD EPYC).", "CCSD(T) in a triple-zeta basis, and MP2 in a quadruple-zeta one, in the DFT code, 2 runs (2 to 5 atoms): 3 to 5 s each on 4 vCPUs (AMD EPYC).", "CCSD(T) in a triple-zeta basis, and MP2 in a quadruple-zeta one, in the DFT code (10 atoms): 25 s on 8 vCPUs (AMD EPYC).", "search for the saddle point, with the learned potential OrbMol-v2 (15 atoms): 157 s on 4 vCPUs (AMD EPYC).", "PBE0-D3(BJ) saddle search and vibrations, in the DFT code (15 atoms): 104 s on 4 vCPUs (AMD EPYC)."]}